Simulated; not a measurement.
{"formula": "Ca2BN2", "space_group": "I4/mmm", "property": "magnetic ground state among collinear orders", "method": {"name": "r²SCAN", "program": "dft", "known_error": "On metals with no moment on V to Ni or in an f shell in our tests, it told rightly whether a magnet has a net moment or is an antiferromagnet in 4 of 7, gave moments to 7 of 18 that have no magnetic order, and made weak magnets' moments several times too large. Its competing phases and elements may have used any of our builds. Put on one zero, their energies agreed within 0.13 meV per atom in nine of ten, but about one magnetic run in fifty ended in another state."}, "notes": ["The moments are spins alone, and a site's is that within a sphere whose radius is about 0.4 of its atom's shortest bond.", "The polarisation is averaged over about 0.1 eV."], "caution": "Some of these results are doubtful; see the notes after them.", "values": {"magnetic_order": "ferromagnetic", "kind_of_order_is_decided_in_this_method": false, "net_moment_μB_per_formula_unit": 0.82, "magnetisation_T": 0.11, "site_moments_μB": {"Ca": 0.05, "N": 0.04}, "spin_polarisation_at_fermi_level_percent": 74, "list_of_orders": [{"order": "parallel spins", "energy_meV_per_magnetic_atom": 0}, {"order": "no moments", "energy_meV_per_magnetic_atom": 19.4}]}, "structure": {"cell": {"a": 4.663, "c": 8.352}, "sites": [["Ca", "4d", 0, 0.5, 0.25], ["B", "2a", 0, 0, 0], ["N", "4e", 0, 0, 0.1617]], "relaxed_in": "r²SCAN", "starting_structure": "a calculated one from the Alexandria database"}, "ground_state": {"method": "r²SCAN", "program": "dft", "energy_above_hull_meV_per_atom": 102}, "notes_on_the_results": {"notes": ["By their coarse meshes of k-points, the list's energies can be several meV off.", "The magnetic order is undecided, since no order with opposed spins was tried. The values are for parallel spins. DFT often gives a metal weak moments that the real one lacks, so this one's may not be real.", "This is the lowest state found from two collinear starts. The list's distances and energies, per Ca or N atom, are from rougher runs with fewer k-points, on the structure relaxed from parallel spins. With the two compared states relaxed and with the full k-points, the best other state lies 16.2 meV per Ca or N atom higher. Most of the moment lies outside the spheres of the atoms that count as magnetic, so these energies aren't couplings between those atoms' spins.", "It isn't a half-metal: the majority spin has a gap of 0.55 eV, but the Fermi level lies 0.07 eV below it."]}}